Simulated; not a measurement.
{"formula": "RhZn6", "space_group": "Cmmm", "property": "optical response and colour of a metal", "method": {"name": "r²SCAN", "program": "dft", "known_error": "In our tests on 21 metals, its reflectance near 633 nm missed the measured one by 4 percentage points in the median, but by 19 to 28 in copper, TiN and AuAl₂, and in an earlier test by 38 in VN."}, "notes": ["The spectrum is that of independent particles, without local fields or spin–orbit coupling. The free electrons' damping isn't calculated, but taken as 0.1 eV. The transitions between bands are smeared by 0.1 eV, and their lifetimes, which would smooth peaks and dips, are left out.", "A reflectance is a flat surface's at normal incidence, and the colour is that of its mirror reflection in daylight. They and ε are means over polarisations. The film is free-standing and has that mean ε, and the sunlight is AM1.5G. The sphere is far smaller than the wavelength, and a value for a range is a mean over photon energy. The dip is the lowest clear local minimum from 390 to 750 nm, and its place is only rough.", "The lowest plasmon is taken as the first energy at which ε₁ rises through zero with an ε₂ under 2, or under 5 if that zero is sharp. The strongest peak of energy loss can lie far higher. Over 8 eV ε₁ often grazes zero, so the plasmon can be many eV wide, and another zero could have counted. Its energy hasn't been tested against measurement."], "values": {"unscreened_plasma_energy_of_free_electrons_eV": 5.63, "least_unscreened_plasma_energy_over_polarisations_eV": 4.98, "polarisation_of_plasmon_and_onset": "along c", "lowest_plasmon_eV": 13.66, "interband_onset_eV": null, "reflectance_percent": {"450 nm": 52, "550 nm": 49, "633 nm": 51, "650 nm": 52}, "permittivity_at_633_nm": {"ε1": -0.93, "ε2": 14}, "dip_in_reflectance": {"wavelength_nm": 580, "reflectance_percent": 48}, "interband_ε2": {"0.5 eV": 59, "0.75 eV": 45, "1 eV": 36, "1.25 eV": 24, "1.5 eV": 17, "2 eV": 13, "3 eV": 19, "5 eV": 7.3}, "plasmonic_quality_−ε1/ε2_at_633_nm": 0.07, "colour_CIELAB": {"L*": 75, "a*": 2, "b*": -3, "C*": 3}, "sunlight_absorbed_by_an_opaque_piece_percent": 38, "daylight_through_a_10_nm_film_percent": 29, "width_of_hyperbolic_range_eV": 0.0, "absorption_of_a_small_sphere_in_water_um2_per_um3": {"400 to 700 nm": 15, "700 to 1350 nm": 5.8}, "mean_interband_ε2_from_800_to_2500_nm": 35}, "structure": {"cell": {"a": 6.524, "b": 7.987, "c": 3.962}, "sites": [["Rh", "2a", 0, 0, 0], ["Zn", "4e", 0.25, 0.25, 0], ["Zn", "4h", 0.3, 0, 0.5], ["Zn", "4j", 0, 0.2139, 0.5]], "relaxed_in": "r²SCAN", "starting_structure": "a calculated one, made by putting other elements into a structure from the Materials Project or the Crystallography Open Database and relaxing it with the learned potential PET-OMat"}, "ground_state": {"method": "r²SCAN", "program": "dft", "energy_above_hull_meV_per_atom": 40, "magnetic_order": "none"}, "notes_on_the_results": {"notes": ["The free electrons' plasma energy is 5.63 eV (5.0 along a, 5.8 along b and 6.0 along c). The plasmon is given for light polarised along c, where the crystal conducts best. With the transitions between bands, the lowest plasmon lies at 13.66 eV, where that polarisation's ε₁ rises through zero and ε₂, with the free electrons' part, is 0.92.", "Up to 8 eV, the mean ε₂ of the transitions between bands has a local peak of 19 at 2.8 eV. For light polarised along c, the ε₂ of the transitions between bands is already over 1 at 0.3 eV, the lowest energy that is looked at, so no onset is given. A clear window, in which it stays under 1 just above the plasmon, is looked for only where the plasmon lies under 5 eV.", "At 633 nm, by axis, ε is 4.6 + 16i along a, −0.02 + 12i along b and −7.3 + 12i along c. Depending on the polarisation, it reflects 46% along a, 46% along b and 61% along c, a contrast of 15 points.", "The absorption of a small sphere of it in water has no strong, clear peak between 0.5 and 5 eV, but rises to 71 μm² per μm³ by 5 eV. The sphere's plasmon needs ε₁ near −3.5 and a small ε₂.", "From 1.68 eV to 2.95 eV, ε₁ is negative for one polarisation and positive for another. But to count as hyperbolic it has to be larger in size than ε₂ in both, and no such range is 0.05 eV wide. Within that stretch it comes nearest at 2.08 eV, where ε is 4.9 + 16i along a, 1.6 + 14i along b and −3.8 + 12i along c."]}, "run_times": {"this_property": ["r²SCAN single point with independent-particle optics (7 atoms, 588 k-points, 294-point k-mesh for the optics, 84 bands, k·p interpolation between the k-points): 52 s on 4 vCPUs (AMD EPYC)."]}}